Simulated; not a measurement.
{"formula": "Co3OF5", "space_group": "Amm2", "property": "relaxed structure and formation energy", "method": {"name": "r²SCAN+U (U = 2.3 eV on Co)", "program": "dft", "known_error": "On oxides and halides with a U in our tests, it missed measured formation enthalpies by 0.03 eV per atom and volumes by 1% on average. Its competing phases and elements may have used any of our builds. Put on one zero, their energies agreed within 0.13 meV per atom in nine of ten, but about one magnetic run in fifty ended in another state."}, "notes": ["A learned potential took the relaxation's first steps, and DFT finished it. No distortion of lower symmetry was looked for, except any that an order of spins or orbitals brings, so the crystal may be unstable against one.", "The hull is built from a list of measured and predicted phases of these elements, in the same method. Most of those were relaxed by a learned potential and then loosely by DFT, which in a few left the potential's cell as it was.", "The energies of the metals with a U, and of O₂, F₂ and Cl₂, each have a shift that is fitted to measured formation enthalpies.", "In our tests on fluorides of Cr and Co, the method favoured the metal's higher valence by about 0.2 eV per metal atom, which bears on the energy above the hull.", "A label such as Co1 counts that element's sites, in the structure's order.", "The formation energy is relative to Co's fitted energy, O₂'s fitted energy and F₂'s fitted energy.", "In our tests on five chlorides and bromides, the gap in r²SCAN with a U was up to 1.5 eV too narrow. We have tested no fluoride, whose gap may be several eV too narrow.", "r²SCAN+U can choose the wrong magnetic order, or give one to a crystal that really has none."], "caution": "Some of these results are doubtful; see the notes after them.", "structure": {"cell": {"a": 9.428, "b": 6.697, "c": 6.422}, "sites": [["Co", "2a", 0, 0, 0], ["Co", "2b", 0.5, 0, 0.4996], ["Co", "4c", 0.1738, 0, 0.5], ["Co", "4c", 0.334, 0, 0.0365], ["O", "4c", 0.3357, 0, 0.3071], ["F", "2a", 0, 0, 0.3066], ["F", "2a", 0, 0, 0.6928], ["F", "4c", 0.3366, 0, 0.7232], ["F", "4e", 0.5, 0.1937, 0.0072], ["F", "8f", 0.1698, 0.1949, 0.0038]], "relaxed_in": "r²SCAN+U (U = 2.3 eV on Co)", "before_relaxation": {"source": "a calculated one from the Materials Project", "space_group": "Amm2", "cell": {"a": 9.483, "b": 6.813, "c": 6.525}, "sites": [["Co", "2a", 0, 0, 0], ["Co", "2b", 0.5, 0, 0.4944], ["Co", "4c", 0.174, 0, 0.4998], ["Co", "4c", 0.3357, 0, 0.0359], ["O", "4c", 0.3373, 0, 0.306], ["F", "2a", 0, 0, 0.3065], ["F", "2a", 0, 0, 0.6948], ["F", "4c", 0.3373, 0, 0.7211], ["F", "4e", 0.5, 0.1913, 0.0072], ["F", "8f", 0.1695, 0.1952, 0.0067]]}}, "values": {"formation_energy_eV_per_atom": -2.095, "energy_above_hull_meV_per_atom": 44, "band_gap_eV": 1.33, "gap_is_direct": false, "least_direct_gap_eV": 1.57, "density_g_per_cm3": 4.71, "volume_Å3_per_atom": 11.27, "magnetic_order": "ferrimagnetic", "kind_of_order_is_decided_in_this_method": false, "net_moment_μB_per_formula_unit": 1.0, "dimensions_of_bonding": 3, "is_polar": true, "nearest_neighbours_Å": {"Co–O": 1.74, "Co–F": 1.97}, "neighbours": {"Co1": "6 F (2 at 1.97 and 4 at 2.07 Å) [CoF₆ octahedron, angles 78 to 102°]", "Co2": "2 O at 1.98 Å and 4 F (2 at 2.05 and 2 at 2.11 Å) [CoO₂F₄ octahedron, angles 82 to 103°]", "Co3": "1 O at 1.97 Å and 5 F at 2.04 to 2.10 Å [CoOF₅ octahedron, angles 74 to 104°]", "Co4": "1 O at 1.74 Å and 5 F (1 at 2.01 and 4 at 2.04 Å) [CoOF₅ octahedron, uneven bonds, angles 79 to 100°]", "O": "3 Co (1 at 1.74, 1 at 1.97 and 1 at 1.98 Å)", "F1, F2, F4 and F5": "3 Co at 1.97 to 2.07 Å", "F3": "3 Co (1 at 2.01, 1 at 2.10 and 1 at 2.11 Å)"}, "shortest_distances_of_other_pairs_Å": {"Co–Co": 3.08}, "lowest_mixture_of_other_formulas": [{"formula": "CoF2", "space_group": "P4_2/mnm", "share_of_atoms": 0.833, "formation_energy_eV_per_atom": -2.363, "structure_is_from": "the Materials Project"}, {"formula": "Co3O4", "space_group": "Fd-3m", "share_of_atoms": 0.13, "formation_energy_eV_per_atom": -1.309, "structure_is_from": "the Materials Project"}, {"formula": "O2", "share_of_atoms": 0.037}], "energy_above_that_mixture_meV_per_atom": 44}, "notes_on_the_results": {"notes": ["Through its 6 F, Co1 shares edges with 2 Co, and corners with 8 Co (Co–F–Co 127 to 130°). Through its 2 O and 4 F, Co2 shares edges with 2 Co, and corners with 8 Co (Co–O/F–Co 129 to 134°). Through their 1 O and 5 F, Co3 and Co4 each share edges with 2 Co, and corners with 8 Co (Co–O/F–Co 127 to 134°).", "Another structure of this formula, one from the Materials Project in space group Pmn2_1, lies 1 meV per atom below the crystal, which counts as a tie, and has nearly the same volume.", "Occupations of the d shells' natural orbitals, out of 1 for each spin, with U = 2.3 eV on Co: Co1, majority 1.00 × 4, 0.99 and minority 1.00, 0.99, 0.10, 0.08, 0.03; Co2, majority 1.00, 0.99 × 2, 0.98, 0.96 and minority 1.00 × 2, 0.12, 0.10, 0.03; Co3, majority 1.00, 0.99 × 3, 0.97 and minority 1.00 × 2, 0.12, 0.08, 0.03; Co4, majority 1.00 × 4, 0.99 and minority 1.00, 0.30, 0.28, 0.26, 0.11.", "The electrons with a U may settle in several states, and this is the lowest that a search found in this cell.", "The band gap runs from the top of the valence bands at the zone-boundary point k = (0.5, 0, 0) in the majority spin to the bottom of the conduction bands at a point near k = (0, 0, 0.52) in the other. The least direct gap within one spin lies at Γ. Here k is in the reciprocal axes of the conventional cell."]}, "run_times": {"relaxation_and_ground_state": ["The learned potential PET-OMat, first guess at the structure, which DFT may not use (18 atoms): 8 s on 4 vCPUs (Intel Xeon).", "r²SCAN+U single point (18 atoms, 48 k-points, spin-polarised): 2.8 min on 4 vCPUs (Intel Xeon Platinum 8488C).", "r²SCAN+U search for the lowest filling of the orbitals, 2 runs (18 atoms, 16 k-points, spin-polarised, light settings): 15 s to 6.9 min each on 4 vCPUs.", "r²SCAN+U single point, 46 runs: from 7 s (18 atoms, 36 k-points, light settings) to 3.9 min (36 atoms, 98 k-points, spin-polarised) on 4 vCPUs, summing to 34 min.", "r²SCAN+U relaxation, 4 runs (spin-polarised): from 34 s (18 atoms, 48 k-points, 6 steps) to 15 min (36 atoms, 24 k-points, 9 steps) on 4 vCPUs, summing to 19 min.", "r²SCAN+U single point with band energies, 2 runs (18 atoms, 196 k-points, spin-polarised): 82 s (bands at 22 k-points) and 3.8 min (bands at 72 k-points) on 4 vCPUs (Intel Xeon).", "Together these used 4.6 vCPU-hours."]}}